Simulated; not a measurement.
{"formula": "SrGeO3", "space_group": "P2_1/c", "property": "relaxed structure and formation energy", "method": {"name": "r²SCAN", "program": "dft", "known_error": "On oxides and halides in our tests, it missed measured formation enthalpies by 0.07 eV per atom and volumes by 1% on average. Its competing phases and elements may have used any of our builds. Put on one zero, their energies agreed within 0.13 meV per atom in nine of ten, but about one magnetic run in fifty ended in another state."}, "notes": ["A learned potential took the relaxation's first steps, and DFT finished it. No distortion of lower symmetry was looked for, except any that an order of spins or orbitals brings, so the crystal may be unstable against one.", "The hull is built from a list of measured and predicted phases of these elements, in the same method. Most of those were relaxed by a learned potential and then loosely by DFT, which in a few left the potential's cell as it was.", "A label such as O1 counts that element's sites, in the structure's order.", "The formation energy is relative to fcc Sr (ferromagnetic in r²SCAN, unlike the real metal; the moments lower that metal by about 8 meV per Sr atom), diamond Ge and O₂ molecules.", "The gap in r²SCAN is typically 20 to 30% too narrow, by our tests."], "structure": {"cell": {"a": 6.873, "b": 5.049, "c": 10.247, "beta": 117.75}, "sites": [["Sr", "4e", 0.2163, 0.2378, 0.137], ["Ge", "4e", 0.4096, 0.7502, 0.498], ["O", "4e", 0.1763, 0.7419, 0.0245], ["O", "4e", 0.3402, 0.0646, 0.8846], ["O", "4e", 0.4525, 0.5509, 0.8683]], "relaxed_in": "r²SCAN", "before_relaxation": {"source": "a calculated one from the Alexandria database", "space_group": "P2_1/c", "cell": {"a": 6.964, "b": 5.122, "c": 10.517, "beta": 118.82}, "sites": [["Sr", "4e", 0.2201, 0.2371, 0.1384], ["Ge", "4e", 0.408, 0.7492, 0.4956], ["O", "4e", 0.1739, 0.7469, 0.0196], ["O", "4e", 0.3428, 0.0627, 0.8807], ["O", "4e", 0.4537, 0.5509, 0.8695]]}}, "values": {"formation_energy_eV_per_atom": -2.443, "energy_above_hull_meV_per_atom": 79, "cohesive_energy_eV_per_atom": 5.28, "band_gap_eV": 4.1, "gap_is_direct": false, "least_direct_gap_eV": 4.17, "density_g_per_cm3": 4.4, "volume_Å3_per_atom": 15.73, "magnetic_order": "none", "dimensions_of_bonding": 3, "is_polar": false, "nearest_neighbours_Å": {"Ge–O": 1.75, "Sr–O": 2.42}, "neighbours": {"Sr": "7 O (6 at 2.42 to 2.75 and 1 at 3.20 Å) [1 more O at 3.51 Å]", "Ge": "5 O at 1.75 to 1.97 Å [GeO₅ trigonal bipyramid]", "O1": "1 Ge at 1.75 Å and 3 Sr (1 at 2.42, 1 at 2.72 and 1 at 2.75 Å)", "O2": "2 Ge at 1.83 and 1.89 Å (98° apart) and 2 Sr at 2.48 and 3.20 Å", "O3": "2 Ge at 1.80 and 1.97 Å (96° apart) and 2 Sr at 2.54 and 2.61 Å"}, "shortest_distances_of_other_pairs_Å": {"Ge–Ge": 2.8, "Sr–Ge": 3.41, "Sr–Sr": 3.84}, "lowest_mixture_of_other_formulas": [{"formula": "SrGe2O5", "space_group": "C2/c", "share_of_atoms": 0.533, "formation_energy_eV_per_atom": -2.251, "structure_is_by_analogy": true}, {"formula": "Sr2GeO4", "space_group": "Pna2_1", "share_of_atoms": 0.467, "formation_energy_eV_per_atom": -2.746, "structure_is_from": "the Materials Project"}], "energy_above_that_mixture_meV_per_atom": 39}, "measured": ["Measured on SrGeO3 (cubic perovskite, Pm-3m): band gap 2.7 eV.", "Measured on SrGeO3 (cubic perovskite, Pm-3m): band gap 2.8 eV.", "Measured on SrGeO3 (triclinic, P-1): density 4.47 g/cm³ (direct density measurement).", "Measured on SrGeO3 (cubic perovskite, Pm-3m): smallest direct gap 3.5 eV.", "Measured on SrGeO3 (C2/c): volume 15.91 Å³/atom (293 K, diffraction)."], "notes_on_the_results": {"notes": ["Through its 7 O, Sr shares edges with 2 Sr and 4 Ge, and corners with 6 Sr and 3 Ge. Through its 5 O, Ge shares edges with 4 Sr and 2 Ge, and corners with 3 Sr.", "The crystal lies 79 meV per atom above another structure of this formula, a measured one (COD 1530475) in space group P-1. That structure has a formation energy of −2.521 eV per atom and 15.1 Å³ per atom, and is listed with 60 atoms in its primitive cell. On its own mesh of k-points, that structure's gap is 4.1 eV in r²SCAN.", "No moments survive from a start with parallel spins.", "The band gap is indirect, from a point near k = (0.45, 0, −0.55) to Γ. The least direct gap lies at Γ. Here k is in the reciprocal axes of the conventional cell."]}, "run_times": {"relaxation_and_ground_state": ["The learned potential PET-MAD, first guess at the structure, which DFT may not use (20 atoms): 20 s on 4 vCPUs (AMD EPYC).", "r²SCAN single point (20 atoms, 36 k-points, spin-polarised): 12 s on 4 vCPUs (AMD EPYC).", "r²SCAN single point (20 atoms, 120 k-points): 9 s on 16 vCPUs (AMD EPYC).", "r²SCAN relaxation (20 atoms, 36 k-points, 6 steps): 8 s on 16 vCPUs (AMD EPYC).", "r²SCAN single point with band energies (20 atoms, 36 k-points, bands at 92 k-points): 12 s on 16 vCPUs (AMD EPYC).", "r²SCAN single point with band energies, 2 runs (20 atoms, 36 k-points): 12 s (bands at 11 k-points) and 14 s (bands at 21 k-points) on 4 vCPUs (AMD EPYC).", "Together these used 12 vCPU-minutes."]}}